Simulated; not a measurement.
{"formula": "ScPdAl4", "space_group": "Cmcm", "property": "electric field gradients and quadrupole couplings", "method": {"name": "r²SCAN", "program": "our DFT code", "known_error": "In our tests on 74 crystals, 83 quadrupole couplings of various elements lay typically 10% from the measured ones, and within 25% four times in five, though small ones can be far off."}, "notes": ["The gradients are for atoms at rest. Vzz is the tensor's principal value of largest size. A coupling is the size of eQVzz/h, for the isotope's tabulated quadrupole moment Q (Stone, IAEA, INDC(NDS)-0833, 2021). A site's number counts its element's sites in the structure's order.", "The gradient at Pd is what is left of large parts that cancel. In our repeats of gradients over 0.3 × 10²¹ V/m² that passed our other checks, our DFT code's and VASP's sizes differed by over a quarter at 3 of 36 sites of Pd and 12 of 55 of Pt."], "caution": "Some of these results are doubtful; see the notes after them.", "structure": {"cell": {"a": 4.07, "b": 15.202, "c": 6.681}, "sites": [["Sc", "4c", 0, 0.3803, 0.25], ["Pd", "4c", 0, 0.7279, 0.25], ["Al", "4a", 0, 0, 0], ["Al", "4c", 0, 0.5675, 0.25], ["Al", "8f", 0, 0.1787, 0.0502]], "relaxed_in": "r²SCAN", "starting_structure": "a calculated one from the Alexandria database"}, "values": {"sites": {"Sc": {"Vzz_1e21_V_per_m2": 2.37, "asymmetry": 0.38, "isotope": "45Sc", "quadrupole_coupling_size_MHz": 12.6, "highest_NQR_line_MHz": 2.66}, "Pd": {"Vzz_1e21_V_per_m2": 4.26, "asymmetry": 0.38, "isotope": "105Pd", "quadrupole_coupling_size_MHz": 68.0, "highest_NQR_line_MHz": 19.9}, "Al1": {"Vzz_1e21_V_per_m2": -1.96, "asymmetry": 0.84, "Vzz_axis": "at 14° to its shortest bond (to Al)", "isotope": "27Al", "quadrupole_coupling_size_MHz": 6.95, "highest_NQR_line_MHz": 1.89}, "Al2": {"Vzz_1e21_V_per_m2": -3.45, "asymmetry": 0.22, "Vzz_axis": "along b (towards a neighbouring Pd)", "isotope": "27Al", "quadrupole_coupling_size_MHz": 12.2, "highest_NQR_line_MHz": 3.64}, "Al3": {"Vzz_1e21_V_per_m2": -1.53, "asymmetry": 0.97, "Vzz_axis": "towards a neighbouring Al", "isotope": "27Al", "quadrupole_coupling_size_MHz": 5.43, "highest_NQR_line_MHz": 1.44}}}, "ground_state": {"method": "r²SCAN", "program": "our DFT code", "energy_above_hull_meV_per_atom": 80, "magnetic_order": "none"}, "notes_on_the_results": {"notes": ["By Löwdin's projections, Al1's p orbital along the axis of Vzz holds 0.83 electrons, and the two across it 0.71 each on average; Al2's p orbital along the axis of Vzz holds 0.88 electrons, and the two across it 0.68 each on average; Al3's p orbital along the axis of Vzz holds 0.84 electrons, and the two across it 0.75 each on average. These counts move charge from anions to cations, so they compare only between sites with like neighbours, and to about 0.03 electron. In our tests such counts followed large changes of a gradient, but not always those of about 10%.", "At Sc and Pd, a coarser mesh of k-points may change the gradient by up to a quarter, or by 0.04 × 10²¹ V/m² where it is small.", "Where the asymmetry is near 1, Vzz's sign and axis say little."]}, "run_times": {"this_property": ["Our DFT code, r²SCAN single point with electric field gradients, 2 runs (12 atoms): 6 s (1,080 k-points) and 13 s (480 k-points) on 16 vCPUs.", "Our DFT code, r²SCAN single point (12 atoms, 480 k-points): 15 s on 16 vCPUs (Intel Xeon).", "Together these used 9.1 vCPU-minutes."]}}